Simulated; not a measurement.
{"formula": "CuNiP2O7", "space_group": "P-1", "property": "Bader charges", "method": {"name": "r²SCAN+U (U = 3 eV on Cu and 2.4 eV on Ni), with Bader's analysis of the density", "program": "our DFT code", "known_error": "In our tests on over 100 crystals, our DFT code's and VASP's mean charges of an element differed by 0.01 e in the median, and by about 0.3 e at most, in perchlorates, where our DFT code's match a calculation with all the electrons."}, "notes": ["Sites are numbered by element in the order of the structure's list, and are given only where an element's atoms differ by 0.05 e or more.", "A Bader charge is not an oxidation state: in a salt it's usually smaller, and in an alloy it also counts how the atoms share the space.", "Our own script averages the atoms' charges, and gives any maximum of the density on a bond between two like atoms of a non-metal or metalloid to those atoms.", "The remaining notes are on the crystal's structure and ground state.", "In our tests on ten oxides and oxychlorides of divalent Cu, the gap in r²SCAN with a U missed measured ones by 0.4 eV on average, and was from 1.0 too narrow to 0.4 too wide.", "r²SCAN+U can choose the wrong magnetic order, or give one to a crystal that really has none.", "Where Cu is beyond divalent, the gap and the moments can be false: r²SCAN with a U gave both to LaCuO₃, whose films are paramagnetic metals (Wang et al., arXiv:2504.07369, 2025)."], "structure": {"cell": {"a": 5.344, "b": 6.333, "c": 7.364, "alpha": 81.36, "beta": 87.87, "gamma": 71.8}, "sites": [["Cu", "2i", 0.2319, 0.3415, 0.3144], ["Ni", "2i", 0.1621, 0.8415, 0.8537], ["P", "2i", 0.2724, 0.3022, 0.8777], ["P", "2i", 0.319, 0.8109, 0.4123], ["O", "2i", 0.1005, 0.5472, 0.8217], ["O", "2i", 0.1025, 0.1494, 0.927], ["O", "2i", 0.1495, 0.0479, 0.3312], ["O", "2i", 0.1988, 0.6312, 0.3917], ["O", "2i", 0.4035, 0.8062, 0.6107], ["O", "2i", 0.4071, 0.2298, 0.6912], ["O", "2i", 0.4723, 0.2827, 0.0222]], "relaxed_in": "r²SCAN+U (U = 3 eV on Cu and 2.4 eV on Ni)", "starting_structure": "a guess, made by putting other elements into another crystal's structure, and relaxing or resizing it with learned potentials"}, "values": {"mean_charges_e": {"Cu": 1.34, "Ni": 1.46, "P": 3.89, "O": -1.51}, "charges_of_unlike_sites_e": {"O1": -1.47, "O2": -1.5, "O3": -1.48, "O4": -1.51, "O5": -1.47, "O6": -1.62, "O7": -1.53}, "mean_basin_volumes_Å3": {"Cu": 10.2, "Ni": 9.1, "P": 2.7, "O": 13.2}}, "ground_state": {"method": "r²SCAN+U", "program": "our DFT code", "energy_above_hull_meV_per_atom": 0, "magnetic_order": "antiferromagnetic"}, "run_times": {"this_property": ["Our DFT code, r²SCAN+U single point with Bader charges (44 atoms, 96 k-points, spin-polarised): 1.8 min on 16 vCPUs (AMD EPYC)."]}}